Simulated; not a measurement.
{"formula": "NaYRuH6", "space_group": "F-43m", "property": "band gap under pressure", "method": {"name": "r²SCAN, from cells of slightly less and more volume with the shape and atoms relaxed, at 0 K", "program": "dft", "known_error": "In our tests of r²SCAN on nine mostly stiff crystals without moments, the gap's dE/d ln V was on average 1.0 eV from the measured one and its dE/dP 7 meV per GPa, though a soft crystal's error per GPa can be many times that."}, "notes": ["The remaining notes are on the crystal's structure and ground state.", "The gap in r²SCAN is typically 20 to 30% too narrow, by our tests."], "values": {"gap_slope_with_pressure_meV_per_GPa": 19.8, "gap_slope_with_log_volume_eV": -1.41, "least_direct_gap_slope_with_log_volume_eV": -1.51, "hydrostatic_bulk_modulus_GPa": 71.3}, "structure": {"cell": {"a": 6.994}, "sites": [["Na", "4a", 0, 0, 0], ["Y", "4b", 0.5, 0.5, 0.5], ["Ru", "4c", 0.25, 0.25, 0.25], ["H", "24g", 0.0075, 0.25, 0.25]], "relaxed_in": "r²SCAN", "starting_structure": "a calculated one, made by putting other elements into a structure from the Materials Project or the Crystallography Open Database and relaxing it with the learned potential PET-OMat"}, "ground_state": {"method": "r²SCAN", "program": "dft", "energy_above_hull_meV_per_atom": 0, "band_gap_eV": 2.93, "magnetic_order": "none"}, "notes_on_the_results": {"notes": ["With 2% less and more volume (steps of 0.02 in ln V), and the shape and atoms relaxed, the pressure changes by +1.49 and −1.37 GPa, which is a bulk modulus of 71.3 GPa.", "The r²SCAN gap changes by +28 meV when squeezed and by −28 meV when stretched, so dE/d ln V is −1.41 eV and dE/dP is 19.8 meV per GPa.", "The least direct gap changes by +30 meV when squeezed and by −30 meV when stretched, so its dE/d ln V is −1.51 eV and its dE/dP is 21.1 meV per GPa."]}, "run_times": {"this_property": ["r²SCAN relaxation in a fixed cell, 3 runs (9 atoms, 432 k-points): from 5 s (1 step) to 9 s (3 steps) on 4 vCPUs (Intel Xeon), summing to 22 s.", "r²SCAN single point with band energies, 3 runs (9 atoms, 5×5×5 k-mesh, bands at 21 k-points): 5 to 6 s each on 4 vCPUs (Intel Xeon), summing to 17 s.", "Together these used 2.6 vCPU-minutes."]}}